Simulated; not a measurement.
{"formula": "Ga2Se2S", "space_group": "Cc", "property": "band gap under pressure", "method": {"name": "r²SCAN, from cells of slightly less and more volume with the shape and atoms relaxed, at 0 K", "program": "dft", "known_error": "In our tests of r²SCAN on nine mostly stiff crystals without moments, the gap's dE/d ln V was on average 1.0 eV from the measured one and its dE/dP 7 meV per GPa, though a soft crystal's error per GPa can be many times that."}, "notes": ["The remaining notes are on the crystal's structure and ground state.", "The gap in r²SCAN is typically 20 to 30% too narrow, by our tests."], "values": {"gap_slope_with_pressure_meV_per_GPa": 66.0, "gap_slope_with_log_volume_eV": -2.17, "least_direct_gap_slope_with_log_volume_eV": -2.17, "hydrostatic_bulk_modulus_GPa": 33.0}, "structure": {"cell": {"a": 11.625, "b": 6.636, "c": 7.375, "beta": 120.89}, "sites": [["Ga", "4a", 0, 0.0615, 0], ["Ga", "4a", 0.1574, 0.3972, 0.4925], ["Se", "4a", 0.0217, 0.4161, 0.1071], ["Se", "4a", 0.3595, 0.3997, 0.1147], ["S", "4a", 0.1965, 0.0894, 0.6265]], "relaxed_in": "r²SCAN", "starting_structure": "a calculated one from the Open Quantum Materials Database"}, "ground_state": {"method": "r²SCAN", "program": "dft", "energy_above_hull_meV_per_atom": 4, "band_gap_eV": 2.04, "magnetic_order": "none"}, "notes_on_the_results": {"notes": ["With 2% less and more volume (steps of 0.02 in ln V), and the shape and atoms relaxed, the pressure changes by +0.70 and −0.62 GPa, which is a bulk modulus of 33.0 GPa. Each 1% of volume changes a by 0.45%, b by 0.32% and c by 0.23%, and the angles too.", "The r²SCAN gap changes by +44 meV when squeezed and by −43 meV when stretched, so dE/d ln V is −2.17 eV and dE/dP is 66.0 meV per GPa.", "The gap stays direct, so the least direct gap has nearly the same slope."]}, "run_times": {"this_property": ["r²SCAN relaxation in a fixed cell, 7 runs (10 atoms, 180 k-points): from 19 s (2 steps) to 38 s (5 steps) on 16 vCPUs (AMD EPYC), summing to 3.4 min.", "r²SCAN single point with band energies, 3 runs (10 atoms, 36 k-points, bands at 59 k-points): 26 to 28 s each on 4 vCPUs (AMD EPYC), summing to 81 s.", "Together these used 59 vCPU-minutes."]}}